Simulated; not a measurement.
{"formula": "RbH2PO4", "space_group": "Fdd2", "property": "elastic stiffness", "method": {"name": "r²SCAN, from the stresses under strains of about 1% with the atoms relaxed, at 0 K", "program": "dft", "known_error": "In our tests of r²SCAN on semiconductors and insulators without moments, the bulk modulus was typically 6% from the measured one (167 crystals), and the shear modulus 4%, mostly too high (57)."}, "notes": ["The constants are the independent ones, in Voigt's notation, with x along a and y in the plane of a and b.", "The first three moduli are a polycrystal's, as Hill's means of Reuss's and Voigt's bounds, and they give the sound speeds and the Debye temperature. The hydrostatic bulk modulus is a single crystal's, in the limit of zero pressure. The minimum conductivity is Cahill's estimate of what vibrations alone would carry in the same solid fully disordered, at high temperature, and isn't the crystal's.", "An elastically stable crystal can still have unstable vibrations.", "The remaining notes are on the crystal's structure and ground state.", "The gap in r²SCAN is typically 20 to 30% too narrow, by our tests."], "caution": "Some of these results are doubtful; see the notes after them.", "structure": {"cell": {"a": 10.739, "b": 10.878, "c": 7.285}, "sites": [["Rb", "8a", 0, 0, 0], ["H", "16b", 0.0708, 0.2095, 0.6346], ["P", "8a", 0, 0, 0.5187], ["O", "16b", 0.0289, 0.3856, 0.1287], ["O", "16b", 0.1138, 0.0288, 0.3873]], "relaxed_in": "r²SCAN", "starting_structure": "a calculated one from the Materials Project"}, "values": {"bulk_modulus_GPa": 27.1, "shear_modulus_GPa": 13.5, "young_modulus_GPa": 34.7, "poisson_ratio": 0.29, "elastically_stable": true, "elastic_constants_GPa": {"C11": 37.7, "C12": 28.8, "C13": 14.5, "C22": 36.3, "C23": 14.6, "C33": 54.2, "C44": 10.0, "C55": 10.7, "C66": 42.2}, "density_g_per_cm3": 2.85, "hydrostatic_bulk_modulus_GPa": 27.1, "bulk_modulus_bounds_GPa": [27.1, 27.1], "shear_modulus_bounds_GPa": [9.7, 17.3], "universal_anisotropy_index": 3.9, "bulk_over_shear_modulus": 2.01, "young_moduli_along_x_y_z_GPa": [14.7, 14.0, 47.8], "linear_compressibilities_along_x_y_z_per_TPa": [11.6, 13.6, 11.7], "longitudinal_sound_speed_km_per_s": 3.98, "transverse_sound_speed_km_per_s": 2.18, "mean_sound_speed_km_per_s": 2.43, "debye_temperature_K": 305, "minimum_lattice_thermal_conductivity_W_per_m_K": 0.83}, "measured": ["Measured on RbH2PO4 (tetragonal, I-42d): density 2.866 g/cm³ (293 K).", "Measured on RbH2PO4 (I-42d): density 2.805 g/cm³ (single crystal).", "Measured on RbH2PO4 (tetragonal, I-42d): density 2.8 g/cm³ (single crystal, 298 K)."], "ground_state": {"method": "r²SCAN", "program": "dft", "energy_above_hull_meV_per_atom": 0, "magnetic_order": "none"}, "notes_on_the_results": {"notes": ["The crystal is so anisotropic that its polycrystal's shear modulus, and what follows from that, is only a rough guide."]}, "run_times": {"this_property": ["r²SCAN relaxation in a fixed cell for the elastic constants, 4 runs (16 atoms, 105 k-points): from 32 s (7 steps) to 72 s (6 steps) on 4 vCPUs, summing to 3.5 min.", "r²SCAN relaxation in a fixed cell for the elastic constants, 2 runs (16 atoms, 105 k-points): 4 s (5 steps) and 4 s (6 steps) on one H100 GPU.", "r²SCAN relaxation in a fixed cell for the elastic constants (16 atoms, 105 k-points, 6 steps): 11 s on 16 vCPUs (AMD EPYC 9R45).", "Together these used 17 vCPU-minutes and 8 s of an H100."]}}